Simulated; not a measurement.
{"step": "Rh(EtCp)(cod)* → Rh(cyclo[CH2CH2CHCHCH2CHCHCH])(EtCp)* + H*", "covered_by": "(EtCp)*, 2 in the cell, or 1.1 a nm²", "abbreviations": {"EtCp": "ethylcyclopentadienyl, C7H9", "cod": "1,5-cyclooctadiene, C8H12"}, "face": "Rh(211)", "about": "Part of a network of reactions for the thermal atomic layer deposition of Rh on itself. The slab was cut from the crystal at rev-vdW-DF2's lattice (a = 3.811 Å), and is 8.4 Å thick, with its lowest 50% of atoms held. It has (111) terraces three atoms wide, between (100) steps. In rev-vdW-DF2's tests of this slab with Cl, CO and an adatom, a finer k-mesh than the energies' moved an energy of adsorption by up to 0.02 eV (1.3%), a wider cell (where the site was the same) by 0.006 eV (0.4%), and more held layers by 0.03 eV (1.7%), where the percentages are of those energies' mean size. The clean slab has no moment in rev-vdW-DF2, but r²SCAN+rVV10 has a magnetic state that is 2 meV an atom lower, which isn't used.", "method": "Plane-wave PAW DFT in our DFT code. rev-vdW-DF2 made the structures and vibrations, from starts that learned potentials proposed, and r²SCAN+rVV10, optB88-vdW and RPBE are single points on those structures. optB88-vdW is close kin to rev-vdW-DF2, so their agreement shows little. RPBE has no dispersion, so it binds large fragments too weakly, to the slab and to each other. A star marks what is adsorbed. Energies are electronic, with no zero-point energy unless they say so. PET-MAD ran with D3 dispersion. The slab is Rh120, with its lowest 60 atoms held, in a cell of 1.78 nm² by 27.5 Å, with a dipole correction. Its k-mesh is 2×2 shifted for structures and 2×2 shifted for energies, which are extrapolated from a Gaussian smearing of 0.2 eV. Each energy had a search for lower electronic states. rev-vdW-DF2's also tested for a magnet, and the other methods have spin only where it found one. In a bond or a structure the slab's atoms are marked (s) and the layer's (l), and z is from the slab's highest atom under the layer alone. Atoms count as bonded within 1.22 times the sum of their covalent radii plus 0.1 Å, and hollows of different stacking aren't told apart. Wavenumbers are with the slab held still, so by the reduced mass the stretch of a bond to one of its atoms is too low, by up to about half where that atom is much the lighter. The layer is held still too, so the stretch of a heavy atom's bond to one of its light atoms can be several times too low. The layer's copies are spectators, and whatever the equation names is added to them. Every structure has that same count, which stay whole on the slab but are arranged anew, and its energy is taken against the layer alone, as its own search arranged it, which needn't be the lowest way. What is added can squeeze the spectators into the rest of a small cell, which can cost more than on a wide face at this coverage. Only a metal atom that is added, bare or in a complex, may bond to spectators, and not if one of its ligands is their like. Any other bond to one counts as another species, and so as another step. Whether such a layer would form, or last at a process's temperature, isn't tested here. Each reactant and product is at its lowest found, in a cell of its own with the whole layer. But Rh(EtCp)(cod)* was sought by landing the free molecule, so a lower form may lie behind a barrier. A path may pass through such a form, and the values still count from the given one.", "the_layer_alone_in_rev-vdW-DF2": {"copies_by_their_bonds": {"C to 1 Rh (×5)": 2}}, "search": "The learned potential PET-MAD began 18 scans and 40 guesses with the bonds half made, tried tops in 64 further arrangements of the spectators, and refined the lowest. A further search put DFT's top on the clean face among the spectators. DFT tried only the lowest few paths, and a lower one may exist. Moves between sites, of the spectators too, are taken to be faster than the step.", "known_errors": ["Against 15 barriers of small molecules on Ru, Rh, Ir and NiAl, derived from measurements (three are those of functionals that match molecular beams, one of them RPBE), the mean absolute error was 0.41 eV (46% of the mean size) in rev-vdW-DF2, 0.50 (55%) in r²SCAN+rVV10, 0.35 (39%) in optB88-vdW and 0.16 (18%) in RPBE. On average rev-vdW-DF2 put the 7 from the gas 0.56 eV (77%) too low, the 5 splittings on the surface 0.29 eV (31%) too low and the 3 recombinations 0.28 eV (22%) too high. In rev-vdW-DF2, 29 differences between them of over 0.2 eV (0.87 on average) were 58% off, and 86% had the right sign. So rev-vdW-DF2 missed our pass mark (0.2 eV and 25%, with differences under 50% off and 85% right in sign). RPBE met it. Trends between faces are barely tested. No measured case had a halogen, a precursor or a large ligand, or was on Mo or a silicide.", "In all 26 whole reactions that were checked against tabulated enthalpies (of metal halides, carbonyls and RuO₄), all four methods put the way from the gaseous precursor to the film too far uphill, by a mean 1.6 to 1.9 eV a molecule (47% to 57% of the mean size). Their spread doesn't show this error, and how it's shared among the steps is unknown.", "That check is of clean faces. Among spectators only two values were checked, water's binding among O on Ru and CO's barrier to burning among O on Rh (with 0.44 of a layer, against the measured 0.5), and the mean absolute error was 0.18 eV (20% of the mean size) in rev-vdW-DF2, 0.33 (37%) in r²SCAN+rVV10, 0.18 (21%) in optB88-vdW and 0.27 (30%) in RPBE. These are too few for a pass.", "A lower arrangement may exist. A fragment that is no step's reactant has seldom had such a start.", "Of 161 random states and tops on covered faces, a search twice as long from another seed found one lower by over 0.1 eV for 29 (18%), by 1.12 eV at most, and only a higher one for 25. It found one for 1 of the 2 that had none.", "In 14 random cases with no spin in the narrower cells, VASP's r²SCAN+rVV10 gave the saddles' heights over their two ends within 0.008 eV of this program's on average (1.0% of their mean size), and 0.04 eV at worst."], "outcome": "The top is a saddle that was converged on DFT's forces, with a negative curvature along its mode. DFT relaxations from its two sides gave the structures before and after it. Those could stop at 0.05 eV/Å, so either may be a shelf and no true minimum.", "top_above_the_reactants_eV": {"covered": {"rev-vdW-DF2": 0.8, "r²SCAN+rVV10": 0.68, "optB88-vdW": 1.05, "RPBE": 1.78, "range": "1.10 eV, 102% of their mean size (0.37 eV without RPBE)"}, "clean": {"rev-vdW-DF2": 0.49, "r²SCAN+rVV10": 0.53, "optB88-vdW": 0.55, "RPBE": 0.51}}, "top_above_the_free_molecule_eV": {"covered": {"rev-vdW-DF2": -1.84, "r²SCAN+rVV10": -2.43, "optB88-vdW": -1.76, "RPBE": 2.26, "range": "4.69 eV, 226% of their mean size (0.67 eV without RPBE)", "signs": "differ, but only by RPBE's"}, "clean": {"rev-vdW-DF2": -2.75, "r²SCAN+rVV10": -3.36, "optB88-vdW": -2.62, "RPBE": 0.81}}, "rise_of_the_top_from_the_clean_face_eV": {"rev-vdW-DF2": 0.91, "r²SCAN+rVV10": 0.93, "optB88-vdW": 0.86, "RPBE": 1.44, "range": "0.58 eV, 56% of their mean size (0.07 eV without RPBE)", "signs": "agree"}, "entrance": "PET-MAD pressed the molecule through the layer onto the slab and lifted it off in several ways, and DFT relaxed only the highest point of the lowest one or two, with the height of its centre held and springs that keep its bonds from stretching far, which can raise it. A point whose layer then moved by over 0.8 Å is passed over, so the easiest way in may be lower. It lay 5.3 Å from the slab, and at -0.18 eV against the free molecule in rev-vdW-DF2. So no clear barrier over the gas was seen, but the potential may hide one further in. The layer moved by up to 0.4 Å in that relaxation, so a point further in may lie higher.", "rates": {"about": "By transition-state theory, at kT/h over the highest in free energy of the top and the two sides, with no tunnelling, diffusion or count of equivalent paths. Where two fragments meet, a constant is per site, and is to be multiplied by both coverages. The adsorbate's atoms vibrate harmonically on a rigid slab, with imaginary modes and those under 50 cm⁻¹ raised to that, which understates the entropy of what is loosely bound. They leave out the layer's own vibrations and the entropy of its arrangements. The products apart have no energy here, so no rise to them is counted.", "°C": [200, 300, 400], "forward": {"rev-vdW-DF2_zero_point_change_to_the_top_eV": -0.22, "rev-vdW-DF2_prefactor_over_the_top_at_300_°C_per_s": "1.6e+12", "log10_rate_constant_per_s": {"rev-vdW-DF2": [6.0, 7.2, 8.0], "r²SCAN+rVV10": [7.2, 8.2, 8.8], "optB88-vdW": [3.3, 4.9, 6.1], "RPBE": [-4.4, -1.5, 0.6], "range": [11.6, 9.7, 8.2], "range_without_RPBE": [3.9, 3.3, 2.7]}}, "from_the_gas": {"about": "Of an ideal gas that is trapped at every collision, and then either leaves or takes this step, on 15 sites a nm². It assumes a free way to where the path begins, which may be a ready hole in the layer, so the real chance may be orders of magnitude lower.", "collisions_per_site_and_s_at_10_Pa": [4600.0, 4200.0, 3900.0], "log10_chance_per_collision_if_the_way_in_is_free": {"rev-vdW-DF2": [0.0, 0.0, 0.0], "r²SCAN+rVV10": [0.0, 0.0, 0.0], "optB88-vdW": [0.0, 0.0, 0.0], "RPBE": [-28.0, -24.1, -21.4], "range": [28.0, 24.1, 21.4], "range_without_RPBE": [0.0, 0.0, 0.0]}}}, "in_rev-vdW-DF2": {"apart": {"Rh(EtCp)(cod)*": "Rh to 3 Rh; C to 1 Rh (×4)"}, "along_the_path": {"before": {"eV_against_the_top_on_the_structures_mesh": -0.64, "parting_C22–H23_Å": 1.13, "bonded": "Rh to 5 Rh; C to 1 Rh (×5); C to 2 Rh; H to 1 Rh"}, "top": {"eV_against_the_top_on_the_structures_mesh": 0.0, "parting_C22–H23_Å": 1.52, "bonded": "Rh to 5 Rh; C to 1 Rh (×5); C to 2 Rh; H to 1 Rh"}, "after": {"eV_against_the_top_on_the_structures_mesh": -1.33, "parting_C22–H23_Å": 3.29, "bonded": "Rh to 5 Rh; C to 1 Rh (×5); C to 2 Rh (×2); H to 2 Rh; H to 1 Rh"}}, "at_the_top": {"bonds_to_the_slab_Å": {"Rh1–Rh(s)": [2.62, 2.66, 2.74, 2.77, 2.79], "C9–Rh(s)": [2.2], "C10–Rh(s)": [2.22, 2.54], "C12–Rh(s)": [2.04], "C14–Rh(s)": [2.24], "C22–Rh(s)": [2.29], "H23–Rh(s)": [1.61], "C28–Rh(s)": [2.08]}, "own_bonds_Å": {"C2–C6": 1.54, "C6–C9": 1.5, "C9–C10": 1.45, "C10–C12": 1.47, "C12–C14": 1.48, "Rh1–C16": 2.19, "C9–C16": 1.5, "C14–C16": 1.49, "Rh1–C18": 2.19, "Rh1–C20": 2.3, "C18–C20": 1.41, "C20–C22": 1.51, "C22–C25": 1.54, "C25–C28": 1.52, "Rh1–C30": 2.28, "C28–C30": 1.48, "C30–C32": 1.53, "C18–C35": 1.52, "C32–C35": 1.54}, "bader_charge_e": -0.38, "bader_charges_e": {"Rh1": 0.25, "C2": 0.02, "C6": 0.04, "C9": -0.05, "C10": -0.14, "C12": -0.1, "C14": -0.09, "C16": -0.09, "C18": -0.07, "C20": -0.08, "C22": -0.09, "C25": 0.05, "C28": -0.09, "C30": -0.12, "C32": 0.06, "C35": 0.05}, "work_function_eV": {"the_layer_alone": 4.28, "with_it": 3.71}, "wavenumbers_cm-1": "924i 56 82 95 105 114 116 118 130 155 171 184 193 203 216 220 250 285 305 321 340 346 350 373 403 441 449 526 530 558 579 607 619 638 684 735 736 753 762 770 785 792 798 823 845 862 865 893 904 921 928 936 942 955 996 997 1006 1022 1024 1041 1081 1107 1122 1133 1141 1162 1168 1179 1189 1201 1227 1238 1242 1252 1275 1284 1293 1295 1299 1320 1330 1335 1352 1400 1409 1421 1430 1437 1444 1451 1976 2626 2802 2836 2843 2877 2901 2909 2913 2925 2930 2932 2941 2945 2957 2975 2977 2994 3002 3047 3073", "to_the_nearest_spectators_Å": ["H3–H(l) 2.22", "H11–H(l) 2.26"], "structure_Å": "Rh1 0.00 0.00 0.93; C2 -0.15 4.12 3.54; H3 -1.02 4.71 3.87; H4 0.76 4.64 3.86; H5 -0.19 3.16 4.08; C6 -0.16 3.93 2.01; H7 -0.15 4.91 1.51; H8 -1.11 3.44 1.69; C9 0.99 3.10 1.53; C10 2.34 3.63 1.56; H11 2.55 4.65 1.93; C12 3.31 2.54 1.73; H13 4.14 2.64 2.45; C14 2.51 1.29 1.69; H15 2.95 0.43 2.20; C16 1.08 1.64 1.89; H17 0.72 1.47 2.92; C18 0.74 -1.05 2.71; H19 1.80 -0.79 2.75; C20 0.42 -2.09 1.81; H21 1.25 -2.43 1.17; C22 -0.61 -3.15 2.05; H23 -0.26 -4.41 1.26; H24 -0.17 -3.82 2.83; C25 -1.99 -2.70 2.58; H26 -2.72 -3.50 2.40; H27 -1.94 -2.59 3.69; C28 -2.49 -1.43 1.93; H29 -3.59 -1.37 1.94; C30 -1.85 -0.13 2.25; H31 -2.59 0.70 2.04; C32 -1.31 0.10 3.66; H33 -2.11 -0.13 4.40; H34 -1.09 1.17 3.78; C35 -0.04 -0.72 3.97; H36 0.61 -0.15 4.65; H37 -0.29 -1.65 4.50; Rh(s) -0.15 1.58 -1.36; Rh(s) 0.40 -1.05 -1.49; Rh(s) 2.25 0.71 -0.46; Rh(s) -2.34 1.15 0.00; Rh(s) -1.91 -1.49 -0.06; Rh(s) 1.67 3.38 -0.55; Rh(s) 3.59 5.14 -0.06; Rh(s) 4.20 2.49 -0.10; Rh(s) -1.22 -4.03 0.03; H(l) -2.51 5.73 2.57; H(l) 1.63 6.71 2.13"}}, "notes": ["In RPBE the reactant lies above the free molecule at this structure, so barriers and rates from that state mean little there."], "doubts": ["Some of these results are doubtful; see the notes after them."], "notes_on_the_results": {"doubts": ["Rh(EtCp)(cod)* has a ring that lies on the surface, and holds its Rh by only one carbon, so it's well on the way to splitting.", "Rh(EtCp)(cod)* on the clean face has a ring that lies on the slab, and holds its Rh by only one carbon, so it's well on the way to splitting.", "In rev-vdW-DF2 1 of 5 starts of Rh(EtCp)(cod)* on the clean face didn't stay as they were. The lowest of those became Rh(cod)* + (EtCp)*, 1.08 eV below the given state, which may be short-lived."]}, "run_times": ["a search for a fragment's layers with the learned potential PET-MAD (280 atoms): 9,642 s on 16 vCPUs (AMD EPYC).", "anneals by molecular dynamics, and relaxations with a learned potential, and not DFT (152 atoms): 129 s on one shared H100.", "relaxations with a learned potential, and not DFT (152 atoms): 2 s on one shared H100.", "rev-vdW-DF2 relaxation of a slab in our DFT code, 4 runs (152 atoms): 391 to 1,142 s each on 16 vCPUs (AMD EPYC).", "rev-vdW-DF2 single point on a slab in our DFT code, with a search for lower electronic states, 4 runs (152 to 189 atoms): 90 to 1,671 s each on 16 vCPUs (AMD EPYC, Intel Xeon).", "a search for a fragment's poses with the learned potential PET-MAD (157 atoms): 3,440 s on 16 vCPUs (AMD EPYC).", "a search for a step's saddles with the learned potential PET-MAD, 3 runs (157 to 189 atoms): 949 to 2,329 s each on 16 vCPUs (AMD EPYC).", "a search for a fragment's poses among spectators with the learned potential PET-MAD (189 atoms): 3,659 s on 16 vCPUs (Intel Xeon).", "rev-vdW-DF2 search for a saddle and its ends in our DFT code, with the learned potential PET-MAD choosing the steps, 2 runs (189 atoms): 2,431 to 3,964 s each on 16 vCPUs (AMD EPYC).", "r²SCAN+rVV10 single point on a slab in our DFT code, with a search for lower electronic states, 2 runs (152 to 189 atoms): 420 to 1,127 s each on 16 vCPUs (AMD EPYC, Intel Xeon).", "optB88-vdW single point on a slab in our DFT code, with a search for lower electronic states, 2 runs (152 to 189 atoms): 146 to 181 s each on 16 vCPUs (AMD EPYC).", "RPBE single point on a slab in our DFT code, with a search for lower electronic states, 2 runs (152 to 189 atoms): 104 to 125 s each on 16 vCPUs (AMD EPYC, Intel Xeon).", "rev-vdW-DF2 force constants of an adsorbate by finite differences in our DFT code, 7 runs (189 atoms): 1,651 to 3,146 s each on 16 vCPUs (AMD EPYC, Intel Xeon)."]}